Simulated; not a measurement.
{"formula": "Fe2Pd3Pt3", "space_group": "Pmmm", "property": "magnetic ground state among collinear orders", "method": {"name": "r²SCAN", "program": "dft", "known_error": "On metals of V to Ni other than oxides and halides in our tests, it told rightly whether a magnet has a net moment or is an antiferromagnet in 82 of 96, made strong magnets' net moments 14% too large on average, and gave moments to 13 of 22 that have no magnetic order. Its competing phases and elements may have used any of our builds. Put on one zero, their energies agreed within 0.13 meV per atom in nine of ten, but about one magnetic run in fifty ended in another state."}, "notes": ["The moments are spins alone, and a site's is that within a sphere whose radius is about 0.4 of its atom's shortest bond.", "A label such as Pd1 counts that element's sites, in the structure's order.", "The values with spin–orbit coupling rest on a further run, with no atom moved and the spins started along c. All the others leave it out.", "Moments that are too large can reverse the polarisation's sign, as they do in iron.", "r²SCAN puts the magnetic metals Cr, Fe and Co too low in energy beside many of their compounds, so one that has been made can seem unstable, most of all where that element is among its competing phases.", "In our tests r²SCAN made most magnetic metals' net moments too large, a few by over half. A weak moment can be several times too large, and even a large one may not be real."], "caution": "Some of these results are doubtful; see the notes after them.", "structure": {"cell": {"a": 3.866, "b": 3.905, "c": 7.706}, "sites": [["Fe", "2q", 0, 0, 0.2502], ["Pd", "1e", 0, 0.5, 0], ["Pd", "2t", 0.5, 0.5, 0.249], ["Pt", "1b", 0.5, 0, 0], ["Pt", "1d", 0.5, 0, 0.5], ["Pt", "1g", 0, 0.5, 0.5]], "relaxed_in": "r²SCAN", "starting_structure": "a calculated one from the Alexandria database"}, "values": {"magnetic_order": "ferromagnetic", "kind_of_order_is_decided_in_this_method": false, "net_moment_μB_per_formula_unit": 9.36, "magnetisation_T": 0.94, "site_moments_μB": {"Fe": 3.57, "Pd1": 0.4, "Pd2": 0.41, "Pt1": 0.47, "Pt2": 0.42, "Pt3": 0.42}, "spin_polarisation_at_fermi_level_percent": -44, "with_spin_orbit": {"sizes_of_spin_moments_μB": {"Fe": 3.56, "Pd": 0.39, "Pt": 0.42}, "net_spin_moment_μB_per_formula_unit": 9.23}, "without_it_on_the_same_k_points": {"sizes_of_spin_moments_μB": {"Fe": 3.58, "Pd": 0.41, "Pt": 0.44}, "net_spin_moment_μB_per_formula_unit": 9.39}, "list_of_orders": [{"order": "spins opposed in half of the Fe–Fe pairs at 3.86 Å, none at 3.90 Å and all at 5.46 Å", "energy_meV_per_magnetic_atom": -0.5}, {"order": "parallel spins", "energy_meV_per_magnetic_atom": 0}, {"order": "spins opposed in half of the Fe–Fe pairs at 3.86 Å, all at 3.90 Å and all at 5.46 Å", "energy_meV_per_magnetic_atom": 23}, {"order": "spins opposed in half of the Fe–Fe pairs at 3.86 Å, none at 3.90 Å and half at 5.46 Å", "energy_meV_per_magnetic_atom": 24}, {"order": "spins opposed in all of the Fe–Fe pairs at 3.86 Å, none at 3.90 Å and none at 5.46 Å", "energy_meV_per_magnetic_atom": 49}]}, "ground_state": {"method": "r²SCAN", "program": "dft", "energy_above_hull_meV_per_atom": 5}, "notes_on_the_results": {"notes": ["By their coarse meshes of k-points, the list's energies can be several meV off.", "The polarisation is averaged over about 0.1 eV, and is negative since it favours the minority spin.", "The magnetic order is undecided, since the lowest states are too close to rank with confidence. One of them has opposed spins and no net moment, and the values are for another.", "This is the lowest state found from 19 collinear starts. The list's distances and energies, per Fe, are from rougher runs with fewer k-points, on the structure relaxed from parallel spins. With the two compared states relaxed and with the full k-points, the best other state lies 2.8 meV per Fe higher. The list leaves out further states, from +17.9 up."]}}